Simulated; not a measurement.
{"formula": "TiPt3", "space_group": "Pmmn", "property": "orbital make-up of the electronic states", "method": {"name": "r²SCAN, with Löwdin's projections of the states", "program": "our DFT code", "known_error": "In our tests on 61 crystals, our DFT code and VASP agreed within 0.05 eV on a centre and 1 point on a share nine times in ten, but another choice of orbitals often changes a share by 10 to 60% of itself, and typically moves a centre by 0.1 eV, or by 0.3 for an early metal's d and 0.7 for a metal's p."}, "notes": ["Our DFT code projects the states on free atoms' orbitals, made orthogonal by Löwdin's method, and our own script averages over energy, so counts and shares are approximate.", "A shell's centre is the mean energy of the middle 80% of its filled states, over all its element's atoms, and its marks are the means around their 10% and 90% points. Its count includes its share of the bonds, so a formally empty shell has one too.", "Energies are from the Fermi level, and states are counted down to −12 eV, or −17 for Ti 3d. A shell may have gaps between its marks, so its centre is a mean and needn't be a level. Weight in a distant band can pull a mark far out, and the centre too.", "Densities of states are of both spins, and are converged to about 5%, except beside narrow peaks and in dips. Those at the Fermi level are averaged over about 0.1 eV, so beside a steep edge they take in its tail.", "The rest of the states lies in shells that aren't named, such as most elements' outer s, or in no orbital, as between the atoms. Most metals' empty p shells aren't projected on, so their neighbours' counts and shares take in part of that weight.", "These states are calculated without spin–orbit coupling, which would split Pt 5d."], "structure": {"origin_choice": 2, "cell": {"a": 4.446, "b": 5.567, "c": 4.884}, "sites": [["Ti", "2a", 0.25, 0.25, 0.1643], ["Pt", "2b", 0.25, 0.75, 0.1678], ["Pt", "4e", 0.25, 0.0024, 0.6703]], "relaxed_in": "r²SCAN", "starting_structure": "a calculated one from the Alexandria database"}, "values": {"filled_shells": {"Ti 3d": {"electrons_per_atom": 2.8, "centre_eV": -2.75, "lower_mark_eV": -6.1, "upper_mark_eV": -0.6}, "Pt 5d": {"electrons_per_atom": 8.9, "centre_eV": -3.74, "lower_mark_eV": -6.1, "upper_mark_eV": -1.2}}, "states_at_the_fermi_level_per_eV_per_atom": 0.38, "mean_states_per_eV_per_atom_in_ranges_from_the_fermi_level": {"−1.5 to 0 eV": 0.8, "−0.3 to 0 eV": 0.38, "0 to 0.3 eV": 0.49, "0 to 1.5 eV": 0.67}, "shares_at_the_fermi_level_percent": {"Pt 5d": 59, "Ti 3d": 24, "the rest": 18}, "states_at_the_fermi_level_per_eV_per_atom_of_its_element": {"Ti 3d": 0.36, "Pt 5d": 0.3}}, "ground_state": {"method": "r²SCAN", "program": "our DFT code", "energy_above_hull_meV_per_atom": 42, "magnetic_order": "none"}, "notes_on_the_results": {"notes": ["Within 1.5 eV of the Fermi level the density of states, per eV and atom and averaged over about 0.1 eV, is highest (1.26) at −0.55 eV. Within 1.5 eV of the Fermi level it is lowest (0.37) at −0.15 eV.", "The remaining notes are on the crystal's structure and ground state.", "The crystal lies 42 meV per atom above another structure of this formula, one from the Materials Project in space group P-3m1."]}, "run_times": {"this_property": ["Our DFT code, r²SCAN single point with density of states (8 atoms, 392 k-points, 2,520-point k-mesh for the density of states): 29 s on 16 vCPUs (Intel Xeon)."]}}